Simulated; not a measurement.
{"formula": "Cs3Rb2ReO6", "space_group": "C2/m", "property": "electric field gradients and quadrupole couplings", "method": {"name": "r²SCAN", "program": "dft", "known_error": "In our tests on 74 crystals, 83 quadrupole couplings of various elements lay typically 10% from the measured ones, and within 25% four times in five, though small ones can be far off."}, "notes": ["The gradients are for atoms at rest. Vzz is the tensor's principal value of largest size. A coupling is the size of eQVzz/h, for the isotope's tabulated quadrupole moment Q (Stone, IAEA, INDC(NDS)-0833, 2021). A site's number counts its element's sites in the structure's order. The gradients are calculated with harder PAW data than usual, which can change the gradients at elements other than Re by about a tenth.", "Spin–orbit coupling is left out, which can move the gradients at and beside Re. In our tests it moved some heavy elements' by next to nothing, and Bi's in Bi₂Se₃ by over half.", "The remaining notes are on the crystal's structure and ground state.", "The gap in r²SCAN is typically 20 to 30% too narrow, by our tests."], "values": {"sites": {"Cs1": {"Vzz_1e21_V_per_m2": -30.2, "asymmetry": 0.19, "isotope": "133Cs", "quadrupole_coupling_size_MHz": 2.5, "highest_NQR_line_MHz": 0.535}, "Cs2": {"Vzz_1e21_V_per_m2": -18.3, "asymmetry": 0.39, "isotope": "133Cs", "quadrupole_coupling_size_MHz": 1.52, "highest_NQR_line_MHz": 0.32}, "Rb": {"Vzz_1e21_V_per_m2": 10.5, "asymmetry": 0.09, "isotope": "87Rb", "quadrupole_coupling_size_MHz": 33.7, "highest_NQR_line_MHz": 16.9}, "Re": {"Vzz_1e21_V_per_m2": 4.38, "asymmetry": 0.07, "Vzz_axis": "towards a neighbouring O", "isotope": "187Re", "quadrupole_coupling_size_MHz": 205, "highest_NQR_line_MHz": 61.5}, "O1": {"Vzz_1e21_V_per_m2": 2.74, "asymmetry": 0.0, "isotope": "17O", "quadrupole_coupling_size_MHz": 1.7, "highest_NQR_line_MHz": 0.509}, "O2": {"Vzz_1e21_V_per_m2": 2.25, "asymmetry": 0.22, "isotope": "17O", "quadrupole_coupling_size_MHz": 1.4, "highest_NQR_line_MHz": 0.415}}}, "structure": {"cell": {"a": 6.706, "b": 11.617, "c": 6.676, "beta": 108.83}, "sites": [["Cs", "2a", 0, 0, 0], ["Cs", "4g", 0, 0.3321, 0], ["Rb", "4h", 0, 0.1667, 0.5], ["Re", "2d", 0, 0.5, 0.5], ["O", "4i", 0.3284, 0, 0.6792], ["O", "8j", 0.1734, 0.3846, 0.671]], "relaxed_in": "r²SCAN", "starting_structure": "a calculated one from the Open Quantum Materials Database"}, "ground_state": {"method": "r²SCAN", "program": "dft", "energy_above_hull_meV_per_atom": 0, "magnetic_order": "none"}, "notes_on_the_results": {"notes": ["By Löwdin's projections, Re's d orbitals hold 4.51 electrons, and dxy + dx²−y² − (dxz + dyz)/2 − dz² is +0.01, with z along the axis of Vzz. These counts move charge from anions to cations, so they compare only between sites with like neighbours, and to about 0.03 electron. A positive imbalance makes Vzz more positive, but uneven p orbitals, which aren't counted, often outweigh it."]}, "run_times": {"this_property": ["r²SCAN single point with electric field gradients (12 atoms, 180 k-points, 800 eV cutoff): 82 s on 4 vCPUs (Intel Xeon).", "r²SCAN single point (12 atoms, 180 k-points): 23 s on 4 vCPUs (Intel Xeon).", "Together these used 7.0 vCPU-minutes."]}}